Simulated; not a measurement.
{"formula": "Fr2PuO3", "space_group": "Cmc2_1", "property": "effective masses", "method": {"name": "r²SCAN+rVV10 without spin–orbit coupling or phonons, as the bare bands' conductivity masses, averaged over each edge's carriers at 300 K", "program": "The DFT code and BoltzTraP2 26.3.1"}, "notes": ["A carrier's mass is the harmonic mean over directions.", "The distance to the next band is the least at one k-point, among the states within 0.1 eV of the edge.", "The masses are averaged over magnetic domains.", "The moments are held in their order, which a real crystal may have lost at 300 K. Another order, even of nearly the same energy, can halve or double a heavy mass.", "Values are capped at 50 mₑ. A heavier mass is only rough, and the interpolation's noise can make it far too light.", "In reality an actinide's 5f bands are much changed by spin–orbit coupling and by correlation, which are left out, so the figures for any edge that is made of them are only a rough guide.", "Coordinates of k are in the reciprocal axes of the conventional cell.", "The remaining notes are on the crystal's structure and ground state.", "Nearly all the compounds of Fr from which the hull is built are copies of like elements' compounds, so a missing competing phase is likelier than usual.", "A partly filled 5f shell has several states in r²SCAN, and a calculation can end in one that is up to 0.1 eV per atom above the lowest, with another gap and another ranking of the magnetic orders.", "r²SCAN puts the filled 5f levels of plutonium too high and the empty ones too low, so the real gap may be much wider than r²SCAN's, as it was by 1.5 to 2 eV in our tests of three dioxides.", "r²SCAN+rVV10 can choose the wrong magnetic order, or give one to a crystal that really has none."], "caution": "Some of these results are doubtful; see the notes after them.", "values": {"electron_mass_mₑ": "over 50", "electron_masses_by_direction_mₑ": {"along c": 31, "along b": "over 50", "along a": "over 50"}, "electron_density_of_states_mass_mₑ": 20, "effective_density_of_conduction_states_at_300_K_per_cm3": 2.2e+21, "conduction_bottom_at": "zone-boundary point k = (0.5, 0.5, 0)", "distance_to_the_next_conduction_band_of_its_spin_eV": 0.19, "hole_mass_mₑ": 4.7, "hole_masses_by_direction_mₑ": {"along c": 1.6, "along a": "over 50", "along b": "over 50"}, "hole_density_of_states_mass_mₑ": 11, "effective_density_of_valence_states_at_300_K_per_cm3": 9.3e+20, "valence_top_at": "zone-boundary point k = (1, 0, 0)", "distance_to_the_next_valence_band_of_its_spin_eV": 0.1}, "structure": {"cell": {"a": 11.679, "b": 7.7, "c": 6.484}, "sites": [["Fr", "8b", 0.1653, 0.1423, 0], ["Pu", "4a", 0, 0.4168, 0.475], ["O", "4a", 0, 0.1556, 0.4339], ["O", "8b", 0.1183, 0.4889, 0.7327]], "relaxed_in": "r²SCAN+rVV10", "starting_structure": "a guess, made by putting other elements into another crystal's structure, with its cell estimated from like compounds, by learned potentials and a fit to DFT's volumes"}, "ground_state": {"method": "r²SCAN+rVV10", "program": "dft", "energy_above_hull_meV_per_atom": 0, "magnetic_order": "antiferromagnetic"}, "notes_on_the_results": {"notes": ["Electrons, whose edge lies at the zone-boundary point k = (0.5, 0.5, 0): 31.0 mₑ along c, 63 along b and 130 along a, with a harmonic mean of 54. Their density-of-states mass, with all bands and valleys, is 19.6 mₑ. At the edge's own wavevector, the next band of its spin lies 0.26 eV higher. Among the states within 0.1 eV of the edge, that vertical distance falls to about 0.19 eV.", "The valence band comes within 0.02 eV of its top at the zone-boundary point k = (0.5, 0.5, 0) too.", "Holes, whose edge lies at the zone-boundary point k = (1, 0, 0): 1.58 mₑ along c, 410 along a and 420 along b, with a harmonic mean of 4.70. Their band comes within 0.02 eV of that edge at the zone-boundary point k = (0.5, 0.5, 0), where the gap counts as direct. Their density-of-states mass, with all bands and valleys, is 11.1 mₑ. At the edge's own wavevector, the next band of its spin lies 0.18 eV lower. Among the states within 0.1 eV of the edge, that vertical distance falls to about 0.10 eV.", "HSE06 puts a band edge in another valley, so the masses may differ from these.", "The gap of these bands, 1.36 eV, is well under HSE06's, 3.15, so their edges may be other states than the real ones, or have other shapes.", "The remaining notes are on the crystal's structure and ground state.", "The ground state's moments on plutonium are the spins alone, without the orbital moments that spin–orbit coupling brings. The real moments on plutonium, and their order, may be quite different, or they may vanish.", "A distortion to a lower symmetry strains the crystal by up to 0.4% and shifts atoms by up to 0.04 Å, which is averaged out in the structure that is given."], "on_the_method": {"known_error": "We have no test on magnets or on bands as narrow as its electrons' and holes', whose masses depend strongly on the functional, and whose real carriers often hop as small polarons."}}, "run_times": {"this_property": ["r²SCAN+rVV10 single point with band energies, 6 runs (12 atoms, 150 k-points, spin-polarised): from 3.2 min (bands at 1 k-point) to 5.8 min (bands at 264 k-points) on 16 vCPUs (Intel Xeon), summing to 28 min.", "BoltzTraP2, band interpolation and Boltzmann transport (12 atoms, 12 bands, 627 irreducible k-points): 9 s on 4 vCPUs (Intel Xeon).", "Together these used 7.5 vCPU-hours."]}}